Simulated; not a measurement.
{"step": "MoO(CH3)Cl2* + H* → MoOCl2* + CH4*", "face": "Mo(110)", "about": "Part of a network of reactions for the thermal atomic layer deposition of Mo on itself. The slab was cut from the crystal at rev-vdW-DF2's lattice (a = 3.149 Å), and is 6.7 Å thick, with its lowest 50% of atoms held. In rev-vdW-DF2's tests of this slab with Cl, CO and an adatom, a finer k-mesh than the energies' moved an energy of adsorption by up to 0.03 eV (1.5%), a wider cell (where the site was the same) by 0.02 eV (0.8%), and more held layers by 0.02 eV (0.9%), where the percentages are of those energies' mean size. ", "method": "Plane-wave PAW DFT in our DFT code. rev-vdW-DF2 made the structures and vibrations, from starts that learned potentials proposed, and r²SCAN+rVV10, optB88-vdW and RPBE are single points on those structures. optB88-vdW is close kin to rev-vdW-DF2, so their agreement shows little, and RPBE has no dispersion, so it binds large fragments too weakly. A star marks what is adsorbed. Each fragment is alone in its cell on a clean face, where a film that grows is crowded and rough. Energies are electronic, with no zero-point energy unless they say so. The slab is Mo64, with its lowest 32 atoms held, in a cell of 1.12 nm² by 25 Å, with a dipole correction. Its k-mesh is 2×2 shifted for structures and 3×3 for energies, which are extrapolated from a Gaussian smearing of 0.2 eV. Each energy had a search for lower electronic states. rev-vdW-DF2's also tested for a magnet, and the other methods have spin only where it found one. Wavenumbers are with the slab held still, so by the reduced mass the stretch of a bond to one of its atoms is too low, by up to about half where that atom is much the lighter. Reactants and products are each at their lowest found, and apart, from runs that aren't among those timed here. Atoms count as bonded within 1.22 times the sum of their covalent radii plus 0.1 Å, and hollows of different stacking aren't told apart.", "search": "The learned potential PET-MAD began 18 scans and 40 guesses with the bonds half made, and refined the lowest, which it also tried at 24 other places. Another learned potential climbed from 32 copies of the lowest tops. A second search began from a low pose of MoO(CH3)Cl2* that DFT had relaxed. DFT tried 2 of the lowest paths, and a lower one may exist. Moves between sites and conformers are taken to be faster than the step. One calculator jumped between all these structures, which is the likely cause of any warning on its trajectory's energy.", "known_errors": ["Against 15 barriers of small molecules on Ru, Rh, Ir and NiAl, derived from measurements (three are those of functionals that match molecular beams, one of them RPBE), the mean absolute error was 0.41 eV (46% of the mean size) in rev-vdW-DF2, 0.50 (55%) in r²SCAN+rVV10, 0.35 (39%) in optB88-vdW and 0.16 (18%) in RPBE. On average rev-vdW-DF2 put the 7 from the gas 0.56 eV (77%) too low, the 5 splittings on the surface 0.29 eV (31%) too low and the 3 recombinations 0.28 eV (22%) too high. In rev-vdW-DF2, 29 differences between them of over 0.2 eV (0.87 on average) were 58% off, and 86% had the right sign. So rev-vdW-DF2 missed our pass mark (0.2 eV and 25%, with differences under 50% off and 85% right in sign). RPBE met it. Trends between faces are barely tested. No measured case had a halogen, a precursor or a large ligand, or was on Mo or a silicide.", "In all 26 whole reactions that were checked against tabulated enthalpies (of metal halides, carbonyls and RuO₄), all four methods put the way from the gaseous precursor to the film too far uphill, by a mean 1.6 to 1.9 eV a molecule (47% to 57% of the mean size). Their spread doesn't show this error, and how it's shared among the steps is unknown.", "A random 162 steps were searched again on PET-MAD alone, about three times as hard and from another seed. In rev-vdW-DF2 its top was over 0.1 eV lower (about 14% of a typical barrier) in 24, and that much higher in 11. Only 10 of the lower ones were converged saddles that lead to the products, and those were at most 0.5 eV lower.", "As a test of the program alone, VASP made r²SCAN+rVV10 single points on the same structures for 1099 steps of smaller fragments without spin. Its barriers differed from our DFT code's by a mean 0.004 eV (0.6% of their mean size), and by at most 0.03."], "outcome": "The top is a saddle that was converged on DFT's forces, with a negative curvature along its mode. DFT relaxations from its two sides gave the structures before and after it. Those could stop at 0.05 eV/Å, so either may be a shelf and no true minimum.", "reaction_energy_eV": {"rev-vdW-DF2": 0.41, "r²SCAN+rVV10": 0.5, "optB88-vdW": 0.29, "RPBE": 0.03, "range": "0.47 eV, 153% of their mean size (0.21 eV without RPBE)", "signs": "too near zero to tell"}, "in_rev-vdW-DF2": {"apart": {"MoO(CH3)Cl2*": "Mo to 4 Mo; C to 1 Mo; H to 1 Mo; Cl to 1 Mo; Cl to 3 Mo; O to 1 Mo", "H*": "H to 3 Mo", "MoOCl2*": "Mo to 4 Mo; Cl to 1 Mo (×2); O to 3 Mo", "CH4*": "no bond to the slab"}, "along_the_path": {"before": {"eV_against_the_top_on_the_structures_mesh": -1.24, "parting_Mo1–C2_Å": 2.15, "forming_C2–H9_Å": 2.72, "bonded": "Mo to 3 Mo; Cl to 3 Mo; Cl to 2 Mo; O to 1 Mo; H to 3 Mo"}, "top": {"eV_against_the_top_on_the_structures_mesh": 0.0, "parting_Mo1–C2_Å": 2.43, "forming_C2–H9_Å": 1.34, "bonded": "Mo to 4 Mo; C to 1 Mo; Cl to 3 Mo; Cl to 2 Mo; O to 1 Mo; H to 1 Mo"}, "after": {"eV_against_the_top_on_the_structures_mesh": -1.1, "parting_Mo1–C2_Å": 3.21, "forming_C2–H9_Å": 1.1, "bonded": "Mo to 4 Mo; Cl to 3 Mo; Cl to 2 Mo; O to 1 Mo"}}, "at_the_top": {"bonds_to_the_slab_Å": {"Mo1–Mo(s)": [2.42, 2.61, 3.0, 3.45], "C2–Mo(s)": [2.48], "Cl6–Mo(s)": [2.5, 2.7, 2.78], "Cl7–Mo(s)": [2.59, 2.65], "O8–Mo(s)": [1.9], "H9–Mo(s)": [1.9]}, "own_bonds_Å": {"Mo1–C2": 2.43, "Mo1–H3": 1.94, "C2–H3": 1.17, "C2–H4": 1.1, "C2–H5": 1.1, "Mo1–Cl6": 2.61, "Mo1–Cl7": 2.6, "Mo1–O8": 1.94, "C2–H9": 1.34}, "bader_charge_e": -1.62, "bader_charges_e": {"Mo1": 0.91, "C2": -0.31, "H3": -0.03, "H4": 0.06, "H5": 0.07, "Cl6": -0.59, "Cl7": -0.64, "O8": -0.99, "H9": -0.1}, "work_function_eV": {"clean": 4.84, "with_it": 4.3}, "d_band_centre_of_the_bonded_atoms_when_clean_eV": -0.21, "largest_move_of_a_slab_atom_Å": 0.37, "wavenumbers_cm-1": "730i 77 88 101 121 147 159 174 199 215 229 263 269 287 428 444 483 556 825 961 1172 1312 1490 1540 2227 2938 3007", "structure_Å": "Mo1 0.00 0.00 2.08; C2 2.39 -0.08 2.51; H3 1.61 0.68 2.93; H4 3.27 0.52 2.79; H5 2.38 -1.01 3.09; Cl6 -2.55 -0.56 2.06; Cl7 -0.56 2.53 2.30; O8 0.05 -1.93 2.18; H9 2.87 -0.64 1.39; Mo(s) 1.73 0.19 0.13; Mo(s) 0.82 2.72 0.12; Mo(s) -1.07 0.16 -0.09; Mo(s) 0.00 -2.45 0.35; Mo(s) -3.80 0.23 0.04; Mo(s) -2.78 -2.42 0.00; Mo(s) -1.94 2.79 0.06"}}, "notes": ["Past the top further bonds part, to give MoOCl* + CH4* + Cl*, so the path doesn't end at the equation's products, and any backward rate follows only from detailed balance."], "run_times": ["a search for a fragment's poses with the learned potential PET-MAD (72 atoms): 423 s on 16 vCPUs (AMD EPYC).", "a search for a step's saddles with the learned potential PET-MAD, 2 runs (73 atoms): 1,648 to 2,982 s each on 16 vCPUs (AMD EPYC, Intel Xeon).", "rev-vdW-DF2 search for a saddle and its ends in our DFT code, with the learned potential PET-MAD choosing the steps, 3 runs (73 atoms): 1,258 to 8,163 s each on 16 vCPUs (AMD EPYC, Intel Xeon).", "rev-vdW-DF2 relaxation of a slab in our DFT code (64 atoms): 29 s on 16 vCPUs (AMD EPYC).", "rev-vdW-DF2 single point on a slab in our DFT code, with a search for lower electronic states, 3 runs (64 to 73 atoms): 20 to 939 s each on 16 vCPUs (AMD EPYC, Intel Xeon).", "r²SCAN+rVV10 single point on a slab in our DFT code, with a search for lower electronic states, 2 runs (64 to 73 atoms): 166 to 401 s each on 16 vCPUs (AMD EPYC, Intel Xeon).", "optB88-vdW single point on a slab in our DFT code, with a search for lower electronic states, 2 runs (64 to 73 atoms): 41 to 58 s each on 16 vCPUs (AMD EPYC).", "RPBE single point on a slab in our DFT code, with a search for lower electronic states, 2 runs (64 to 73 atoms): 45 to 50 s each on 16 vCPUs (AMD EPYC).", "searches for saddles and their ends with a learned potential, and not DFT (73 atoms): 31 s on one shared H100.", "rev-vdW-DF2 force constants of an adsorbate by finite differences in our DFT code, 2 runs (73 atoms): 775 to 1,661 s each on 16 vCPUs (AMD EPYC, Intel Xeon)."]}